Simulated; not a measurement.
{"formula": "Bi2Te3", "space_group": "R-3m", "property": "the band gap as a Kohn–Sham gap plus an explicit derivative discontinuity", "method": {"name": "the GLLB-SC potential, starting from the crystal as relaxed in r²SCAN+rVV10", "program": "GPAW 26.7.0", "run_in": "GLLB-SC", "in_general": "Kuisma and colleagues' potential (2010) models exact exchange, and jumps when an electron is added. It runs self-consistently on the ground state's structure, in any antiferromagnetic order, without spin–orbit coupling. Against measured gaps (Tran and Blaha's list, 2017), at measured cells, ours err by 0.35 eV without bias for 29 common s–p semiconductors. They average 0.8 eV too high for 19 wide-gap insulators, and 0.9 too low for four copper(I) compounds. GPAW gives the levels and the discontinuity, and our own scripts find the band edges. Any check in JDFTx uses pseudopotentials from an atomic solver of our own, since it can't read GPAW's files."}, "values": {"band_gap_in_GLLB-SC_in_eV": 0.95, "excess_of_the_least_direct_gap_over_the_band_gap_in_GLLB-SC_in_eV": 0}, "structure": {"cell": {"a": 4.393, "c": 31.47}, "sites": [["Bi", "6c", 0, 0, 0.3982], ["Te", "3a", 0, 0, 0], ["Te", "6c", 0, 0, 0.2141]], "relaxed_in": "r²SCAN+rVV10", "starting_structure": "a measured one from the Crystallography Open Database"}, "notes_on_the_results": {"notes": ["Band gap in GLLB-SC, by GPAW, on the structure that r²SCAN+rVV10 gave: 0.95 eV, direct, at Γ.", "The Kohn–Sham levels lie 0.66 eV apart, and the derivative discontinuity raises the empty ones by 0.28 eV.", "Band gap in r²SCAN+rVV10 itself, by our DFT code in the ground state: 0.70 eV, direct, at Γ."]}, "run_times": {"this_calculation": ["GPAW, GLLB-SC ground state and band-edge search (5 atoms, 121 k-points): 3.0 min on 16 vCPUs (AMD EPYC)."]}}